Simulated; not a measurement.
{"film": "amorphous In–Ga–Zn oxide (In:Ga:Zn = 2:1:1)", "defect": "one added H", "method": "Plane-wave PAW DFT in VASP 6.6.1, with the potentials In_d, Ga_d_GW, Zn, O and H, at 450 eV, in a periodic amorphous cell of about 72 metal atoms, made self-consistent at the one k-point (¼, ¼, ¼). Each run begins with a rough one in PBEsol, which in a charged cell gives a BRMIX warning, as it starts from neutral atoms. Every run is a single point at a structure that r²SCAN relaxed in our DFT code, in a cell that a learned potential had quenched. A defect's structure is a minimum from a search about one site. It needn't be the lowest there, nor its charge the stable one. The cell has one defect for about 100 O, and a uniform background cancels any charge. Its O are matched to the perfect film's by the least movement, which also names any vacant site, and a distance from the defect is from the nearest of that site and its H. r²SCAN and LAK are meta-GGAs, and HSE06 is a screened hybrid. A shift is a core electron's binding energy, as XPS sees it, less its element's mean in the perfect cell. An initial-state shift has no hole, and is that of the depth of r²SCAN's 1s level, for the metals too. A shift with the hole comes from the cost in total energy of taking an electron from one atom's O 1s, In 3d, Ga 2p or Zn 2p shell and out of the cell, while the valence electrons relax, without spin, and the atoms and the other core electrons are held. That cost less the 1s level's depth is set against its mean over eight O, or two atoms of that metal, drawn at random from the perfect cell, and the difference is added to the initial-state shift. A defect's cell is aligned with the perfect one on the levels of the half of the atoms that lie furthest from the defect. The atoms described are any hydroxyl's O, the nearest metal to any H on metal and, where electrons are trapped, the nearby metal or pair of metals whose spheres gain most s electrons in r²SCAN. Beside an H, those must also match the metals that hold the electrons in our DFT code. If that leaves no O or no metal, the most changed one is added, which is that within 4 Å whose 1s level the defect moves most, up or down. In, Ga and Zn count as bonded to O within 2.65, 2.35 and 2.5 Å, and to H within 2.45, 2.2 and 2.25, and H to O within 1.3.", "film's_making": "The film is modelled by 8 cubic, periodic and stoichiometric cells of 171 atoms, with no surface and no hydrogen of their own. A learned potential cooled each from a melt, at 10 K/ps from 1,900 to 700 K, at no pressure. r²SCAN relaxed the cells to zero pressure, though a cube keeps a shear stress of about 1 GPa, and aged them: it put a vacancy (neutral, and +2) or a proton at each O, or a hydride beside each metal atom, relaxed, undid that and relaxed again, and kept any form that was over 0.04 eV lower with no O–O or metal–metal bond. A wider search can still find lower ones. A sputtered or ALD film isn't made so, and its structure may differ.", "known_errors": "An initial-state shift can have the wrong sign beside a defect: in our first 450 or so defects, r²SCAN's hole added 0.4 to 1.0 eV at a hydroxyl, and took 0.3 to 1.0 eV from a metal with trapped electrons, 0.2 ± 0.1 from a hydride's metal and 0.1 ± 0.2 from an O beside a vacancy. Beside a charged defect that was alone, with no free carriers, the shifts would be roughly 0.2 eV higher for each positive charge and lower for each negative one, which can be 100% of them, and that isn't added. The few drawn atoms leave the zero of the shifts with a hole unsure by about 0.04 eV, or 8% of a shift of 0.5 eV. In five defects' cells, a cutoff of 600 eV or four k-points moved r²SCAN's shifts by at most 0.01 eV, or 2% of their mean size. Between gases, such shifts were within about 5% of those of PySCF with all electrons, though each metal had only two or three gases. No larger cell was tried, and no second code has repeated a film.", "lab_check": "Against hydroxyls' measured O 1s shifts in eight crystalline hydroxides and oxyhydroxides, r²SCAN's were 14% (0.16 eV) off on average, mostly too small, which passes our bar of 25%. LAK's and HSE06's were 12% off. In amorphous InGaZnO₄, ZnGa₂O₄ and ZnAl₂O₄, seven separations of O 1s from a metal's line, less the same in that metal's own oxide, were 92% (0.23 eV) off in r²SCAN, which misses that bar, though the sources themselves scatter by 0.1 to 0.3 eV. The shifts of metal–metal bonds in GaSe and InSe had the right sign and were 33% too small, but are too few for a test. No shift at a vacancy or a hydride was checked.", "series": "XPS shifts: added H atoms in amorphous In–Ga–Zn oxide (In:Ga:Zn = 2:1:1)", "cell": {"name": "cell 8, site 126", "atoms_with_no_defect": "In36 Ga18 Zn18 O99", "side_Å": 12.94, "film's_density_g/cm³": 6.1}, "charge": "−1", "hydrogen_is": "H on metal", "atoms_within_4_Å_of_the_defect_or_described_below,_by_their_numbers_in_this_cell,_xyz_in_Å": "H 171: 0.00 0.00 0.00; Ga 39: -1.34 -0.45 0.76; O 76: 1.82 -1.76 -0.09; O 126: -2.39 -0.48 -0.90; In 7: -0.09 -2.19 -1.41; O 112: -0.79 -2.46 0.44; O 135: -1.74 1.35 1.43; Ga 42: -1.59 0.65 -2.10; Zn 67: 0.07 1.61 2.20; O 82: -0.71 2.13 -1.54; O 138: -0.27 -1.15 2.47; O 145: 2.12 1.22 -1.26; O 116: 1.95 1.05 1.70; O 149: -0.20 -0.59 -2.72; Ga 51: 0.97 2.55 -0.78; Ga 40: 0.98 -2.30 1.59; In 9: 3.07 0.05 0.20; Zn 54: 1.61 0.27 -2.86; O 89: 0.21 3.27 0.82; O 153: -3.00 -1.07 1.58; In 0: -1.87 3.04 0.12", "about_this_form": ["This form came from a search for H on metal, which usually isn't the lowest at this charge: in r²SCAN a hydroxyl beside a metal–metal bond is often lower."], "atoms": [{"line": "O 1s of atom 135", "is": "the most changed O within 4 Å", "neighbours_(and_how_many_O_each_metal_has)": "Ga at 1.96 Å (5 O), Zn at 1.98 Å (4 O), Zn at 2.13 Å (5 O), In at 2.14 Å (6 O)", "from_the_defect_Å": 2.62, "in_the_perfect_film": "Ga at 1.88 Å (5 O), Zn at 1.89 Å (4 O), In at 2.19 Å (6 O)", "moved_from_there_Å": 0.36, "initial-state_shift_in_r²SCAN_eV": -0.43, "of_which_the_change_from_the_perfect_film_eV": -0.37, "shift_with_the_hole_eV": {"r²SCAN": -0.46, "LAK": -0.48, "HSE06": -0.51}}, {"line": "Ga 2p of atom 39", "is": "the nearest metal to an H on metal", "neighbours": "O at 1.95, 1.96, 1.97, 2.11 and 2.13 Å; H at 1.61 Å; nearest metal Zn at 2.77 Å", "from_the_defect_Å": 1.61, "in_the_perfect_film": "O at 1.85, 1.88, 1.95, 1.98 and 1.98 Å; nearest metal Zn at 2.88 Å", "moved_from_there_Å": 0.33, "initial-state_shift_in_r²SCAN_eV": -0.6, "of_which_the_change_from_the_perfect_film_eV": -0.31, "shift_with_the_hole_eV": {"r²SCAN": -0.83, "LAK": -0.78, "HSE06": -0.88}}], "other_atoms_within_4_Å": {"columns": "the atom (and its neighbours), its distance from the defect in Å, its initial-state shift in r²SCAN, and the change in that from the perfect film, in eV", "rows": ["O 76 (In3Ga) 2.53 0.10 -0.17", "O 126 (InGa2) 2.60 -0.33 -0.15", "In 7 (5 O) 2.60 0.37 -0.02", "O 112 (InGa2Zn) 2.62 -0.17 -0.31", "Ga 42 (4 O) 2.71 -0.17 0.03", "Zn 67 (4 O) 2.72 0.05 -0.44", "O 82 (InGa2) 2.72 -0.15 -0.11", "O 138 (InGa2Zn) 2.73 -0.25 -0.31", "O 145 (InGaZn) 2.76 -0.14 -0.10", "O 116 (InGaZn) 2.79 -0.31 -0.22", "O 149 (In2GaZn) 2.79 0.48 -0.02", "Ga 51 (4 O) 2.84 0.07 -0.06", "Ga 40 (5 O) 2.96 -0.04 -0.13", "In 9 (6 O) 3.07 -0.20 0.08", "Zn 54 (4 O) 3.30 -0.16 -0.01", "O 89 (In2GaZn) 3.38 0.32 -0.12", "O 153 (InGaZn2, was InGaZn) 3.56 -0.41 0.04", "In 0 (6 O) 3.57 -0.16 -0.18"]}, "initial-state_shifts_in_r²SCAN_of_the_cell's_99_O": {"mean_change_from_the_perfect_film_of_the_11_within_4_Å_eV": -0.17, "greatest_eV": {"here": 0.98, "at_the_same_sites_in_the_perfect_film": 1.08}, "number_over_+0.8_eV": {"here": 1, "at_the_same_sites_in_the_perfect_film": 3}}, "rough_addition_to_the_shifts_beside_the_defect_if_it_were_alone,_with_no_background_or_free_carriers,_as_a_point_charge_in_the_film's_calculated_static_permittivity_eV": -0.19, "mean_seconds_for_one_hole_on_16_vCPUs,_with_the_last_two_starting_from_r²SCAN's_orbitals": {"the start in PBEsol": 244, "r²SCAN": 374, "LAK": 495, "HSE06": 2642}, "run_times": ["r²SCAN ground state, with core levels and field gradients, in VASP, 2 runs (171 to 172 atoms): 699 to 1,074 s each on 16 vCPUs (AMD EPYC, Intel Xeon).", "single points with a core hole in r²SCAN, then LAK, then HSE06, in VASP, 2 runs (172 atoms): 3,419 to 4,096 s each on 16 vCPUs (AMD EPYC).", "LAK ground state, with core levels and field gradients, in VASP (172 atoms): 576 s on 16 vCPUs (AMD EPYC).", "HSE06 ground state, with core levels and field gradients, in VASP (172 atoms): 3,400 s on 16 vCPUs (AMD EPYC)."]}